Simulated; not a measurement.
{"formula": "Na2Ga2GeO6", "space_group": "C2/m", "property": "point defect", "of": {"defect": "V on Ga's site"}, "method": {"name": "DD-RSH-CAM supercell at one k-point, with the atoms held where r²SCAN left them after a search in PBEsol, and corrected for its size", "program": "Our DFT code for the hybrid's energies, with VASP 6.6.1 for the search and the defect's orbitals, our DFT code for the band gap and the permittivities, and pydefect 0.10.1 for the correction", "known_error": "Only four levels of V to Ni in semiconductors were checked, which were 0.5 eV from measured ones on average and up to 1.2. Those checks against measurement, and any on this hybrid's levels in the notes, took its energies from VASP, and weren't repeated with our DFT code's, which are used here."}, "notes": ["Charges from +2 to −2 were calculated, in a supercell of 88 atoms whose images lie 10.1 Å apart. There, at one mean-value k-point, away from Γ, VASP relaxed 25 defect structures with PBEsol, and then, with r²SCAN, the best at each charge that the defect held. A relaxation stops, often at its first step in the second functional, once it is predicted to gain under 4 meV more in the first or 8 meV in the second, and that gain is counted. One that runs out of steps may have up to 50 meV left. The size correction (after Kumagai and Oba) uses a static permittivity of 5.2 to 11.1 by axis.", "Where V has a partly filled d or f shell, its levels are less sure, since its structures and spins come from semilocal functionals, and a hybrid too can misplace such a shell.", "Only the nearest neighbours are listed, so longer bonds may be left out.", "In our tests on nine oxides of Zn, Cd or main-group metals, DD-RSH-CAM's gap was always wider than the measured one, by 0.7 eV on average. So this gap may be too wide, and levels may lie nearer one edge or both than is given.", "The remaining notes are on the crystal's structure and ground state.", "The gap in r²SCAN is typically 20 to 30% too narrow, by our tests."], "caution": "Some of these results are doubtful; see the notes after them.", "values": {"host_band_gap_eV": 7.18, "stable_charges": [2, 1, 0, -1], "transition_levels": [{"charges": "+2/+1", "above_valence_band_eV": 1.25, "below_conduction_band_eV": 5.92}, {"charges": "+1/0", "above_valence_band_eV": 3.01, "below_conduction_band_eV": 4.17}, {"charges": "0/-1", "above_valence_band_eV": 6.08, "below_conduction_band_eV": 1.1}]}, "structure": {"cell": {"a": 5.074, "b": 8.725, "c": 5.719, "beta": 107.57}, "sites": [["Na", "4g", 0, 0.1696, 0], ["Ga", "4h", 0, 0.3344, 0.5], ["Ge", "2c", 0, 0, 0.5], ["O", "4i", 0.254, 0, 0.3145], ["O", "8j", 0.222, 0.1626, 0.6887]], "relaxed_in": "r²SCAN", "starting_structure": "a calculated one from the Alexandria database"}, "ground_state": {"method": "r²SCAN", "program": "our DFT code", "energy_above_hull_meV_per_atom": 12, "magnetic_order": "none"}, "notes_on_the_results": {"notes": ["VASP then ran DD-RSH-CAM on four of the defect's structures and on the perfect cell, with the atoms held. Those are the states that were stable in r²SCAN or might become so, with any other spin that lay lowest in PBEsol but that neither of the two could hold, and the hybrid hasn't tested any other charge. The valence-band top is the perfect cell's highest level, moved by r²SCAN's step from its k-point to the true top, and the gap of 7.2 eV is DD-RSH-CAM's by our DFT code. DD-RSH-CAM's share of exact exchange falls from 100% at short range to 32% at long range, which is the inverse of the crystal's electronic permittivity, and is half way between at 0.3 Å. Our DFT code then ran each of VASP's DD-RSH-CAM supercells again, with its own PAW files, starting from VASP's spins, and sought no other spin. The hybrid's energies and forces, the potentials for its size corrections and the perfect cell's levels are all our DFT code's. VASP's runs give only the shapes and heights of the defect's orbitals, which decide whether a state counts, and the atoms' shares of the spin.", "As the Fermi level rises through the gap, the defect's charge goes from +2 to +1, then 0, then −1. (+2/+1) lies 1.25 eV above the valence-band top and 5.92 eV below the conduction-band bottom. (+1/0) lies 3.01 eV above the valence-band top and 4.17 eV below the conduction-band bottom. (0/−1) lies 6.08 eV above the valence-band top and 1.10 eV below the conduction-band bottom.", "Counting from the valence-band top, the study from r²SCAN's energies, in HSE06's gap of 5.2 eV, has (+2/+1) at 1.45 eV; (+1/0) at 2.63 eV; (0/−1) at 4.66 eV. That puts (+2/+1) 3.70 eV, (+1/0) 2.52 eV and (0/−1) 0.49 eV below HSE06's conduction-band bottom. That study's figures are by VASP.", "At a charge of +2, it has 6 O at 1.86 to 1.93 Å, where Ga had 6 O at 1.99 to 2.02 Å. At a charge of +1, with one unpaired electron and 93% of the atoms' spin on one V, it has 6 O at 1.88 to 2.02 Å, where Ga had 6 O at 1.99 to 2.02 Å. At a charge of 0, with two unpaired electrons and 97% of the atoms' spin on one V, it has 6 O at 2.03 Å, where Ga had 6 O at 1.99 to 2.02 Å. At a charge of −1, with three unpaired electrons and 97% of the atoms' spin on one V, it has 6 O at 2.09 Å, where Ga had 6 O at 1.99 to 2.02 Å.", "At a charge of +2, DD-RSH-CAM leaves a force of 1.2 eV/Å, net of any in the perfect cell, on an atom, so that state might gain up to some tenths of an eV by relaxing."]}, "run_times": {"this_property": ["Our DFT code, r²SCAN DFPT permittivity and Born charges with their ground state (11 atoms, 84 k-points, further k-points of its own for the field's response): 13 s on 16 vCPUs (AMD EPYC).", "Our DFT code, RPA@r²SCAN dielectric matrix at one q-point with its ground state (11 atoms, 5 k-points, 1,083 empty bands, 150 eV screening cutoff): 15 s on 16 vCPUs (AMD EPYC).", "Our DFT code, DD-RSH-CAM single point (11 atoms, 45 k-points): 24 s on 16 vCPUs (AMD EPYC).", "Our DFT code, DD-RSH-CAM's screened stand-in single point with band energies (11 atoms, 45 k-points, bands at 3 k-points): 40 s on 16 vCPUs (AMD EPYC).", "Our DFT code, r²SCAN single point (11 atoms, 84 k-points): 10 s on 4 vCPUs (Intel Xeon).", "Our DFT code, HSE06 single point with band energies (11 atoms, 45 k-points, bands at 3 k-points): 18 s on 16 vCPUs (AMD EPYC).", "Our DFT code, r²SCAN single point with band energies (11 atoms, 180 k-points, bands at 4 k-points): 20 s on 4 vCPUs (Intel Xeon).", "Our DFT code, r²SCAN DFPT Γ-point phonons, permittivity and Born charges with their ground state (11 atoms, 84 k-points, further k-points of its own for the field's response): 32 s on 16 vCPUs (Intel Xeon).", "pydefect, finite-size charge corrections, 29 runs: 2 to 4 s each on 4 vCPUs, summing to 82 s.", "Our DFT code, DD-RSH-CAM single point of a supercell, 5 runs (88 atoms, 1 k-point): from 11 min to 34 min (spin-polarised) on 4 vCPUs (Intel Xeon), summing to 1.7 h.", "Its runs, timed or not, include those on the perfect crystal, and the semilocal search for the defect's structures."]}}